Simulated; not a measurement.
{"formula": "ZrAu2", "space_group": "I4/mmm", "property": "magnetic ordering temperature, exchange couplings and magnons", "method": {"name": "r²SCAN linear response, with a classical Monte Carlo", "program": "The DFT code and UppASD 6.0.2"}, "notes": ["The spins are turned slightly, with all the electrons free to relax, and the energy is mapped on E = −Σ J e·e over pairs of unit vectors, so a positive J favours parallel spins.", "The Curie–Weiss temperature is much rougher than an ordering temperature, and can have the wrong sign where couplings compete.", "A coupling's neighbours are the number of such pairs that an atom of its first site has, on average.", "The values leave out spin–orbit coupling."], "caution": "Some of these results are doubtful; see the notes after them.", "structure": {"cell": {"a": 3.573, "c": 8.82}, "sites": [["Zr", "2a", 0, 0, 0], ["Au", "4e", 0, 0, 0.3317]], "relaxed_in": "r²SCAN", "starting_structure": "a calculated one from the Materials Project"}, "values": {"neel_temperature_K": 73, "mean_field_temperature_K": 123, "curie_weiss_temperature_K": 112, "model_keeps_the_order": true, "magnon_bandwidth_meV": 299, "mean_spins_with_what_they_induce_μB": {"Zr": 0.36}, "chief_couplings": [{"pair": "Zr–Zr", "distance_Å": 3.57, "neighbours": 4, "spins": "parallel", "J_meV": 6.02}, {"pair": "Zr–Zr", "distance_Å": 5.05, "neighbours": 4, "spins": "parallel", "J_meV": 0.79}, {"pair": "Zr–Zr", "distance_Å": 5.08, "neighbours": 8, "spins": "opposed", "J_meV": -1.2}, {"pair": "Zr–Zr", "distance_Å": 7.15, "neighbours": 4, "spins": "parallel", "J_meV": 0.21}, {"pair": "Zr–Zr", "distance_Å": 8.77, "neighbours": 8, "spins": "opposed", "J_meV": 0.44}, {"pair": "Zr–Zr", "distance_Å": 10.12, "neighbours": 16, "spins": "opposed", "J_meV": 0.18}, {"pair": "Zr–Zr", "distance_Å": 10.12, "neighbours": 4, "spins": "parallel", "J_meV": -0.01}]}, "ground_state": {"method": "r²SCAN", "program": "dft", "energy_above_hull_meV_per_atom": 0, "magnetic_order": "antiferromagnetic", "kind_of_order_is_decided_in_this_method": false}, "notes_on_the_results": {"notes": ["No d or f shell in it has a moment of over 0.25 μB, so the model takes the atoms with the largest moments for its spins. Such moments needn't act as rigid spins, so its temperatures may be far off.", "In this calculation it is a metal.", "All of one atom's couplings add up to: Zr +31.7 meV. In such a sum each counts as positive where it favours this order. The model fades them out between 12 and 24 Å, and each sum is of the faded ones, though the chief couplings are given whole. In the model, parallel spins lie 1.4 meV per spin above this order, with the structure held.", "This order isn't quite stable in the model, but cooling it in UppASD finds nothing that is lower by a thousandth of its energy. But the DFT code, with all the couplings that its k-mesh gives and none faded out, warned that the order is unstable. So it is doubtful that the order holds, though the model keeps it.", "In one direction its order has next to no stiffness, since its layers or chains are hardly coupled or since couplings cancel, and a lone layer or chain of such spins never quite orders. So the Monte Carlo's figure is only an estimate: the temperature at which the order spreads across the finite sample that was simulated, or across one of its layers. Whether and where the real crystal orders would depend on its anisotropy and on quantum fluctuations, which are left out.", "The magnons are from linear spin-wave theory without anisotropy, and long waves travel at 12 km/s in the fastest direction. The long waves' speed in the slowest direction couldn't be settled. But the long waves depend too much on distant couplings for that to be given as a value. The higher magnons would be broadened by the electrons' spin flips. The model holds these small moments at a fixed size, so its magnons may be far off.", "The response is on a k-mesh of 1,000 points, with a smearing of 0.1 eV.", "Moments this small change their size as they turn, which the model leaves out, so the temperatures may be wrong by a factor of two or more.", "A metal's distant couplings converge slowly. In our test on 142 metals of up to 16 atoms, by the force theorem, a k-mesh 1.5 times as fine, with the couplings faded out by 36 Å, changed the mean-field temperature by a median 1%. It changed those stiffnesses and magnon speeds that we would give as values by a median 3%, and one in ten by over 14%, and it reversed the order's stability against small turns in 9 of the metals.", "The remaining notes are on the crystal's structure and ground state.", "The magnetic order is undecided, since the lowest states are too close to rank with confidence. DFT often gives a metal weak moments that the real one lacks, so this one's may not be real."]}, "run_times": {"this_property": ["r²SCAN single point (6 atoms, 128 k-points, spin-polarised, light settings): 10 s on 4 vCPUs (AMD EPYC).", "r²SCAN single point with exchange couplings (6 atoms, 1,000 k-points, spin-polarised): 13 min on 4 vCPUs (Intel Xeon).", "UppASD, classical Heisenberg Monte Carlo temperature scan with the model's ground state and spin waves (2 spins and 1,044 couplings per cell, supercells of some thousands of spins): 9.5 min on 2 vCPUs (AMD EPYC).", "Together these used 71 vCPU-minutes."]}}